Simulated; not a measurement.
{"formula": "Nb5Ir", "space_group": "Cmmm", "property": "plasma frequency and Fermi velocity", "method": {"name": "r²SCAN", "program": "The DFT code and BoltzTraP2 26.3.1", "known_error": "In our tests on 28 metals, its plasma frequencies missed the measured ones by 13% in the median and were mostly too high, most of all in the magnets Fe and FeSn, at 1.7 and 2.6 times the measured."}, "notes": ["BoltzTraP2 interpolated the bands from 822 irreducible k-points. The sums over the Fermi surface are at 300 K, without spin–orbit coupling. The plasma frequency is Drude's, unscreened. All electrons are taken to have one mean free path λ, which isn't calculated. Correlations that make electrons heavier are left out."], "caution": "The crystal's structure or ground state is in some doubt; see the notes after the results.", "values": {"plasma_frequency_eV": 5.88, "rms_fermi_velocity_1e5_m_per_s": 5.68, "resistivity_times_mean_free_path_1e-16_ohm_m2": 8.71, "lowest_plasma_frequency_eV": 5.59, "highest_plasma_frequency_eV": 6.35, "resistivity_times_mean_free_path_along_best_axis_1e-16_ohm_m2": 7.68, "resistivity_times_mean_free_path_along_worst_axis_1e-16_ohm_m2": 9.58}, "structure": {"cell": {"a": 4.603, "b": 13.726, "c": 3.271}, "sites": [["Nb", "2a", 0, 0, 0], ["Nb", "4i", 0, 0.3357, 0], ["Nb", "4j", 0, 0.1643, 0.5], ["Ir", "2c", 0.5, 0, 0.5]], "relaxed_in": "r²SCAN", "starting_structure": "a calculated one from the Alexandria database"}, "ground_state": {"method": "r²SCAN", "program": "dft", "energy_above_hull_meV_per_atom": 55, "magnetic_order": "none"}, "notes_on_the_results": {"notes": ["The plasma frequency is 6.35 eV along c, 5.68 along a and 5.59 along b, with a root mean square of 5.88. On their own k-mesh, these sums have 0.71 states per eV and atom at the Fermi level.", "The resistivity times λ is 7.68 × 10⁻¹⁶ Ω m² along c, 9.12 along a and 9.58 along b, with a harmonic mean of 8.71.", "The remaining notes are on the crystal's structure and ground state.", "Another structure of this formula, one from Alexandria in space group Cmmm too but with its atoms arranged differently, lies 28 meV per atom below the crystal."]}, "run_times": {"this_property": ["r²SCAN single point with band energies (6 atoms, 432 k-points, bands at 132 k-points): 21 s on 4 vCPUs (Intel Xeon).", "r²SCAN single point with band energies, 4 runs (6 atoms, 432 k-points): from 8 s (bands at 822 k-points) to 24 s (bands at 320 k-points) on 16 vCPUs (Intel Xeon), summing to 50 s.", "BoltzTraP2, band interpolation and Boltzmann transport, 3 runs (6 atoms, 7 bands): from 7 s (132 irreducible k-points) to 9 s (822 irreducible k-points) on 4 vCPUs (Intel Xeon), summing to 23 s.", "Together these used 16 vCPU-minutes."]}}